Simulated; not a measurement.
{"formula": "Ba5Cu2In", "space_group": "I4/mcm", "property": "optical response and colour of a metal", "method": {"name": "r²SCAN", "program": "dft", "known_error": "In our tests on 21 metals, its reflectance near 633 nm missed the measured one by 4 percentage points in the median, but by 19 to 28 in copper, TiN and AuAl₂, and in an earlier test by 38 in VN."}, "notes": ["The spectrum is that of independent particles, without local fields or spin–orbit coupling. The free electrons' damping isn't calculated, but taken as 0.1 eV. The transitions between bands are smeared by 0.1 eV, and their lifetimes, which would smooth peaks and dips, are left out.", "A reflectance is a flat surface's at normal incidence, and the colour is that of its mirror reflection in daylight. They and ε are means over polarisations. The film is free-standing and has that mean ε, and the sunlight is AM1.5G. The sphere is far smaller than the wavelength, and a value for a range is a mean over photon energy.", "r²SCAN puts the filled d bands of Cu too high, so any transitions from them begin too low, in a true metal by some tenths of an eV.", "The lowest plasmon is taken as the first energy at which ε₁ rises through zero with an ε₂ under 2, or under 5 if that zero is sharp. The strongest peak of energy loss can lie far higher. Over 8 eV ε₁ often grazes zero, so the plasmon can be many eV wide, and another zero could have counted. Its energy hasn't been tested against measurement."], "values": {"unscreened_plasma_energy_of_free_electrons_eV": 1.75, "least_unscreened_plasma_energy_over_polarisations_eV": 1.57, "polarisation_of_plasmon_and_onset": "across c", "lowest_plasmon_eV": 8.03, "interband_onset_eV": null, "reflectance_percent": {"450 nm": 43, "550 nm": 57, "633 nm": 56, "650 nm": 56}, "permittivity_at_633_nm": {"ε1": -5.1, "ε2": 11}, "interband_ε2": {"0.5 eV": 55, "0.75 eV": 37, "1 eV": 29, "1.25 eV": 24, "1.5 eV": 18, "2 eV": 10, "3 eV": 5.0, "5 eV": 3.1}, "plasmonic_quality_−ε1/ε2_at_633_nm": 0.48, "colour_CIELAB": {"L*": 79, "a*": -4, "b*": 12, "C*": 13}, "sunlight_absorbed_by_an_opaque_piece_percent": 43, "daylight_through_a_10_nm_film_percent": 44, "width_of_hyperbolic_range_eV": 0.0, "absorption_of_a_small_sphere_in_water_um2_per_um3": {"400 to 700 nm": 38, "700 to 1350 nm": 7.0}, "mean_interband_ε2_from_800_to_2500_nm": 31}, "structure": {"cell": {"a": 8.853, "c": 16.381}, "sites": [["Ba", "4c", 0, 0, 0], ["Ba", "16l", 0.1762, 0.6762, 0.1392], ["Cu", "8h", 0.402, 0.902, 0], ["In", "4a", 0, 0, 0.25]], "relaxed_in": "r²SCAN", "starting_structure": "a guess, made by putting other elements into a known structure and scaling its cell"}, "ground_state": {"method": "r²SCAN", "program": "dft", "energy_above_hull_meV_per_atom": 58, "magnetic_order": "none"}, "notes_on_the_results": {"notes": ["The free electrons' plasma energy is 1.75 eV (1.8 across c and 1.6 along c). The plasmon is given for light polarised across c, where the crystal conducts best. With the transitions between bands, the lowest plasmon lies at 8.03 eV, where that polarisation's ε₁ rises through zero and ε₂, with the free electrons' part, is 0.73.", "For light polarised across c, the ε₂ of the transitions between bands is already over 1 at 0.3 eV, the lowest energy that is looked at, so no onset is given. A clear window, in which it stays under 1 just above the plasmon, is looked for only where the plasmon lies under 5 eV.", "At 633 nm, depending on the polarisation, it reflects 56% across c and 54% along c, a contrast of 3 points by the unrounded values.", "The absorption of a small sphere of it in water has no strong, clear peak between 0.5 and 5 eV, but rises to 126 μm² per μm³ by 5 eV. The sphere's plasmon needs ε₁ near −3.5 and a small ε₂.", "From 0.77 eV to 1.06 eV, ε₁ is negative for one polarisation and positive for another, and that is the widest of several such stretches. But to count as hyperbolic it has to be larger in size than ε₂ in both, and no such range is 0.05 eV wide. Within that stretch it comes nearest at 0.92 eV, where ε is −8.7 + 34i across c and 3.7 + 26i along c."]}, "run_times": {"this_property": ["r²SCAN single point with independent-particle optics (16 atoms, 5×5×5 k-mesh, 319 bands, k·p interpolation between the k-points): 8.8 min on 4 vCPUs (Intel Xeon)."]}}